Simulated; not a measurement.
{"material": "Y(0001) on CoSi(110) (FeSi structure)", "family": "metal films on ceramics with which they would react", "design": {"metal": "Y(0001)", "substrate": "CoSi(110)"}, "interface": "Y(0001) on CoSi(110) (FeSi structure)", "metal_structure": "hcp", "model": "A clean film on a clean face, at 0 K. It is strained to a common cell with at least six of its atoms to a layer, and never to a smaller one or a multiple of that, even where the two lattices match, so it usually meets the face at many different sites. The work of adhesion is the work to part them, or twice the metal's surface energy if that is less. The contact angle follows from it by the Young–Dupré equation.", "method": "r²SCAN+rVV10 with PAW at 450 eV, in the DFT code. The learned potential PET-MAD searched for the face's reconstruction and the film's placing, and DFT relaxed the lowest that it found, with the ceramic's lower half held and the film's outer layers rigid. There is no dipole correction. Each material's crystal and surface energy, and an insulator's band edges, were calculated once beforehand, and aren't among this design's timed runs.", "check_against_measurements": {"summary": "This method failed its check. On 45 pairs that would react, changes in the work of adhesion were 1.3 J/m² from those of liquid drops, mostly read at second hand, where 0.45 was allowed and predicting none gives 0.94. Under half of the large changes had the right sign. The drops' works were divided by 0.78, for temperature. A real drop lies on the products of its reaction, while this film lies on the unreacted crystal. The angle was not scored, and the height and any barrier are unchecked.", "properties": {}}, "caution": "Some of these results are doubtful; see the notes after them.", "work_of_adhesion_J_per_m2": 2.42, "work_to_part_J_per_m2": 3.63, "work_to_part_before_sides_relax_J_per_m2": 3.92, "work_to_part_by_PET_MAD_J_per_m2": 3.17, "given_back_as_sides_relax_J_per_m2": {"film": 0.2, "ceramic": 0.1}, "contact_angle_degrees": 0, "metal_surface_energy_J_per_m2": 1.21, "ceramic_surface_energy_mean_of_both_faces_J_per_m2": 2.45, "first_layer_above_highest_ceramic_atom_angstrom": 1.77, "first_layer_to_nearest_ceramic_atom": {"Y–Si": {"least_angstrom": 2.73, "mean_angstrom": 2.82, "film_atoms": 10, "film_atoms_near_the_least": 10, "near_means_within_angstrom": 0.35}, "Y–Co": {"least_angstrom": 2.65, "mean_angstrom": 3.0, "film_atoms": 10, "film_atoms_near_the_least": 6, "near_means_within_angstrom": 0.35}}, "in_the_top_angstrom_of_a_cell_of_the_bare_face": "2 Si and 1 Co", "area_angstrom2": 108.3, "film_principal_strains": [-0.0256, -0.0453], "angle_as_laid_between_film_shortest_in_plane_bond_and_face_shortest_repeat_degrees": 0.0, "k_mesh": [4, 2, 1], "crystals": ["CoSi is indexed in P213, with a = 4.376 Å, as DFT relaxed it. It started from the Crystallography Open Database's entry 1010036, which PET-MAD relaxed first."], "structure_relaxed_by_PET_MAD": {"cell_angstrom": [[-6.188, 0.0, 0.0], [0.0, -17.503, 0.0], [0.0, 0.0, 30.433]], "elements": ["Si", "Si", "Si", "Si", "Co", "Co", "Co", "Co", "Si", "Si", "Si", "Si", "Co", "Co", "Co", "Co", "Co", "Co", "Co", "Co", "Co", "Co", "Co", "Co", "Si", "Si", "Si", "Si", "Si", "Si", "Si", "Si", "Si", "Si", "Si", "Si", "Co", "Co", "Co", "Co", "Si", "Si", "Si", "Si", "Co", "Co", "Co", "Co", "Co", "Co", "Co", "Co", "Co", "Co", "Co", "Co", "Si", "Si", "Si", "Si", "Si", "Si", "Si", "Si", "Si", "Si", "Si", "Si", "Co", "Co", "Co", "Co", "Si", "Si", "Si", "Si", "Co", "Co", "Co", "Co", "Co", "Co", "Co", "Co", "Co", "Co", "Co", "Co", "Si", "Si", "Si", "Si", "Si", "Si", "Si", "Si", "Y", "Y", "Y", "Y", "Y", "Y", "Y", "Y", "Y", "Y", "Y", "Y", "Y", "Y", "Y", "Y", "Y", "Y", "Y", "Y", "Y", "Y", "Y", "Y", "Y", "Y", "Y", "Y", "Y", "Y", "Y", "Y", "Y", "Y", "Y", "Y", "Y", "Y", "Y", "Y"], "positions_angstrom": [[-2.959, -10.471, 5.5], [-2.959, -6.095, 5.5], [-2.959, -1.719, 5.5], [-2.959, -14.846, 5.5], [-2.418, -12.638, 6.094], [-2.418, -8.262, 6.094], [-2.418, -3.887, 6.094], [-2.418, -17.014, 6.094], [-0.535, -11.386, 6.042], [-0.535, -7.01, 6.042], [-0.535, -2.634, 6.042], [-0.535, -15.761, 6.042], [-0.067, -9.242, 6.728], [-0.067, -4.866, 6.728], [-0.067, -0.49, 6.728], [-0.067, -13.617, 6.728], [-4.607, -11.379, 6.892], [-4.607, -7.004, 6.892], [-4.607, -2.628, 6.892], [-4.607, -15.755, 6.892], [-2.205, -10.463, 7.656], [-2.205, -6.088, 7.656], [-2.205, -1.712, 7.656], [-2.205, -14.839, 7.656], [-4.101, -9.143, 7.426], [-4.101, -4.767, 7.426], [-4.101, -0.392, 7.426], [-4.101, -13.519, 7.426], [-1.541, -12.705, 8.167], [-1.541, -8.329, 8.167], [-1.541, -3.953, 8.167], [-1.541, -17.08, 8.167], [-6.16, -10.527, 8.536], [-6.16, -6.151, 8.536], [-6.16, -1.776, 8.536], [-6.16, -14.903, 8.536], [-5.522, -12.655, 9.136], [-5.522, -8.279, 9.136], [-5.522, -3.904, 9.136], [-5.522, -17.031, 9.136], [-3.682, -11.343, 9.112], [-3.682, -6.968, 9.112], [-3.682, -2.592, 9.112], [-3.682, -15.719, 9.112], [-3.094, -9.207, 9.768], [-3.094, -4.831, 9.768], [-3.094, -0.456, 9.768], [-3.094, -13.583, 9.768], [-1.545, -11.394, 10.018], [-1.534, -7.021, 10.024], [-1.532, -2.648, 10.027], [-1.538, -15.777, 10.022], [-5.316, -10.469, 10.674], [-5.307, -6.076, 10.672], [-5.292, -1.728, 10.687], [-5.306, -14.846, 10.668], [-0.97, -9.157, 10.671], [-0.952, -4.775, 10.688], [-0.954, -0.412, 10.687], [-0.97, -13.533, 10.661], [-4.668, -12.712, 11.266], [-4.661, -8.354, 11.246], [-4.648, -3.967, 11.305], [-4.651, -17.091, 11.281], [-3.13, -10.517, 11.628], [-3.081, -6.138, 11.605], [-3.1, -1.77, 11.629], [-3.128, -14.897, 11.614], [-2.453, -12.644, 12.128], [-2.439, -8.288, 12.155], [-2.414, -3.904, 12.168], [-2.426, -17.017, 12.161], [-0.558, -11.324, 12.321], [-0.531, -6.966, 12.337], [-0.476, -2.615, 12.359], [-0.528, -15.708, 12.304], [-0.029, -9.191, 12.9], [0.008, -4.836, 12.976], [0.043, -0.443, 12.901], [-0.019, -13.562, 12.861], [-4.61, -11.434, 13.122], [-4.562, -7.048, 13.017], [-4.54, -2.673, 13.177], [-4.596, -15.791, 13.148], [-2.283, -10.492, 13.731], [-2.212, -6.142, 13.702], [-2.103, -1.686, 13.641], [-2.21, -14.804, 13.66], [-4.157, -9.154, 13.902], [-4.107, -4.836, 13.946], [-4.027, -0.412, 13.89], [-4.145, -13.579, 13.889], [-1.61, -12.672, 14.196], [-1.683, -8.369, 14.277], [-1.698, -3.948, 14.28], [-1.524, -17.002, 14.238], [-5.914, -17.912, 16.14], [-9.442, -15.811, 16.092], [-5.77, -21.229, 16.112], [-8.996, -19.492, 16.215], [-5.758, -24.528, 15.492], [-8.858, -23.125, 16.43], [-6.189, -28.15, 15.506], [-9.272, -26.524, 16.63], [-6.31, -31.98, 15.728], [-9.425, -29.866, 16.399], [-6.912, -19.5, 19.174], [-10.046, -17.72, 19.162], [-6.858, -22.971, 19.145], [-10.001, -21.175, 19.227], [-6.848, -26.424, 18.96], [-10.032, -24.651, 19.314], [-6.944, -29.93, 18.91], [-10.048, -28.235, 19.388], [-7.007, -15.963, 19.03], [-10.109, -31.756, 19.204], [-5.876, -17.707, 22.091], [-8.97, -15.956, 22.091], [-5.876, -21.207, 22.091], [-8.97, -19.457, 22.091], [-5.876, -24.708, 22.091], [-8.97, -22.958, 22.091], [-5.876, -28.208, 22.091], [-8.97, -26.458, 22.091], [-5.876, -31.709, 22.091], [-8.97, -29.959, 22.091], [-6.908, -19.457, 24.933], [-10.002, -17.707, 24.933], [-6.908, -22.958, 24.933], [-10.002, -21.207, 24.933], [-6.908, -26.458, 24.933], [-10.002, -24.708, 24.933], [-6.908, -29.959, 24.933], [-10.002, -28.208, 24.933], [-6.908, -15.956, 24.933], [-10.002, -31.709, 24.933]]}, "structure_relaxed_by_DFT": {"cell_angstrom": [[-6.188, 0.0, 0.0], [0.0, -17.503, 0.0], [0.0, 0.0, 30.433]], "elements": ["Si", "Si", "Si", "Si", "Co", "Co", "Co", "Co", "Si", "Si", "Si", "Si", "Co", "Co", "Co", "Co", "Co", "Co", "Co", "Co", "Co", "Co", "Co", "Co", "Si", "Si", "Si", "Si", "Si", "Si", "Si", "Si", "Si", "Si", "Si", "Si", "Co", "Co", "Co", "Co", "Si", "Si", "Si", "Si", "Co", "Co", "Co", "Co", "Co", "Co", "Co", "Co", "Co", "Co", "Co", "Co", "Si", "Si", "Si", "Si", "Si", "Si", "Si", "Si", "Si", "Si", "Si", "Si", "Co", "Co", "Co", "Co", "Si", "Si", "Si", "Si", "Co", "Co", "Co", "Co", "Co", "Co", "Co", "Co", "Co", "Co", "Co", "Co", "Si", "Si", "Si", "Si", "Si", "Si", "Si", "Si", "Y", "Y", "Y", "Y", "Y", "Y", "Y", "Y", "Y", "Y", "Y", "Y", "Y", "Y", "Y", "Y", "Y", "Y", "Y", "Y", "Y", "Y", "Y", "Y", "Y", "Y", "Y", "Y", "Y", "Y", "Y", "Y", "Y", "Y", "Y", "Y", "Y", "Y", "Y", "Y"], "positions_angstrom": [[-2.959, -10.471, 5.5], [-2.959, -6.095, 5.5], [-2.959, -1.719, 5.5], [-2.959, -14.846, 5.5], [-2.418, -12.638, 6.094], [-2.418, -8.262, 6.094], [-2.418, -3.887, 6.094], [-2.418, -17.014, 6.094], [-0.535, -11.386, 6.042], [-0.535, -7.01, 6.042], [-0.535, -2.634, 6.042], [-0.535, -15.761, 6.042], [-0.067, -9.242, 6.728], [-0.067, -4.866, 6.728], [-0.067, -0.49, 6.728], [-0.067, -13.617, 6.728], [-4.607, -11.379, 6.892], [-4.607, -7.004, 6.892], [-4.607, -2.628, 6.892], [-4.607, -15.755, 6.892], [-2.205, -10.463, 7.656], [-2.205, -6.088, 7.656], [-2.205, -1.712, 7.656], [-2.205, -14.839, 7.656], [-4.101, -9.143, 7.426], [-4.101, -4.767, 7.426], [-4.101, -0.392, 7.426], [-4.101, -13.519, 7.426], [-1.541, -12.705, 8.167], [-1.541, -8.329, 8.167], [-1.541, -3.953, 8.167], [-1.541, -17.08, 8.167], [-6.16, -10.527, 8.536], [-6.16, -6.151, 8.536], [-6.16, -1.776, 8.536], [-6.16, -14.903, 8.536], [-5.522, -12.655, 9.136], [-5.522, -8.279, 9.136], [-5.522, -3.904, 9.136], [-5.522, -17.031, 9.136], [-3.682, -11.343, 9.112], [-3.682, -6.968, 9.112], [-3.682, -2.592, 9.112], [-3.682, -15.719, 9.112], [-3.094, -9.207, 9.768], [-3.094, -4.831, 9.768], [-3.094, -0.456, 9.768], [-3.094, -13.583, 9.768], [-1.546, -11.38, 10.031], [-1.537, -7.01, 10.036], [-1.534, -2.641, 10.038], [-1.543, -15.767, 10.032], [-5.312, -10.467, 10.684], [-5.306, -6.071, 10.678], [-5.295, -1.732, 10.684], [-5.306, -14.848, 10.672], [-0.971, -9.151, 10.664], [-0.959, -4.775, 10.684], [-0.96, -0.408, 10.679], [-0.972, -13.527, 10.65], [-4.665, -12.706, 11.261], [-4.657, -8.345, 11.24], [-4.643, -3.957, 11.306], [-4.653, -17.087, 11.272], [-3.136, -10.516, 11.631], [-3.091, -6.13, 11.616], [-3.117, -1.762, 11.632], [-3.139, -14.892, 11.619], [-2.464, -12.64, 12.125], [-2.444, -8.285, 12.153], [-2.433, -3.896, 12.151], [-2.442, -17.012, 12.151], [-0.562, -11.318, 12.31], [-0.537, -6.962, 12.333], [-0.472, -2.609, 12.343], [-0.538, -15.698, 12.293], [-0.034, -9.178, 12.896], [0.001, -4.826, 12.971], [0.032, -0.431, 12.887], [-0.03, -13.552, 12.846], [-4.609, -11.448, 13.139], [-4.562, -7.066, 13.028], [-4.538, -2.67, 13.206], [-4.608, -15.803, 13.153], [-2.279, -10.477, 13.729], [-2.218, -6.14, 13.716], [-2.079, -1.667, 13.633], [-2.221, -14.796, 13.666], [-4.169, -9.168, 13.901], [-4.128, -4.818, 13.948], [-4.035, -0.408, 13.863], [-4.157, -13.595, 13.851], [-1.606, -12.658, 14.182], [-1.675, -8.35, 14.271], [-1.715, -3.925, 14.237], [-1.532, -16.98, 14.214], [-5.934, -17.987, 16.059], [-9.474, -15.866, 16.076], [-5.873, -21.286, 16.123], [-9.05, -19.513, 16.138], [-5.701, -24.566, 15.511], [-8.836, -23.156, 16.384], [-6.201, -28.145, 15.492], [-9.256, -26.548, 16.621], [-6.304, -32.027, 15.656], [-9.404, -29.902, 16.37], [-6.93, -19.523, 19.107], [-10.078, -17.74, 19.121], [-6.852, -23.028, 19.081], [-9.969, -21.201, 19.164], [-6.814, -26.455, 18.919], [-10.01, -24.674, 19.249], [-6.923, -29.956, 18.851], [-10.018, -28.253, 19.338], [-7.01, -15.992, 18.964], [-10.098, -31.772, 19.177], [-5.857, -17.714, 22.011], [-8.951, -15.964, 22.011], [-5.857, -21.215, 22.011], [-8.951, -19.464, 22.011], [-5.857, -24.715, 22.011], [-8.951, -22.965, 22.011], [-5.857, -28.216, 22.011], [-8.951, -26.465, 22.011], [-5.857, -31.716, 22.011], [-8.951, -29.966, 22.011], [-6.889, -19.464, 24.853], [-9.983, -17.714, 24.853], [-6.889, -22.965, 24.853], [-9.983, -21.215, 24.853], [-6.889, -26.465, 24.853], [-9.983, -24.715, 24.853], [-6.889, -29.966, 24.853], [-9.983, -28.216, 24.853], [-6.889, -15.964, 24.853], [-9.983, -31.716, 24.853]]}, "work_of_adhesion_is_capped": "The calculated work to part is larger than the metal's own work of cohesion, so the work of adhesion is the latter. The work to part is the interface's, and a margin of under about 0.1 J/m² doesn't settle which would break first.", "notes_on_the_results": {"known_limit": "The work to part is the strained film's, while the metal's surface energy is the unstrained one. The contact angle, the cap on the work of adhesion and any interface energy therefore mix the two, and may be biased where the strain changes the film's area by over 5%, as it does in this cell. The size of that bias wasn't calculated. ", "warnings": ["By PET-MAD's energies of known phases, these two would react, by 0.38 eV an atom. This is their contact before any new phase has grown."]}, "run_times": ["search of a film's placings with PET-MAD (136 atoms): 123 s on 16 vCPUs (AMD EPYC).", "r²SCAN+rVV10 relaxation of a slab, 5 runs (40 to 136 atoms): 43 to 541 s each on 16 vCPUs (Intel Xeon)."]}